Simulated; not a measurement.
{"formula": "Ti2NbSnN", "space_group": "Cmcm", "property": "Bader charges", "method": {"name": "r²SCAN, with Bader's analysis of the density", "program": "our DFT code", "known_error": "In our tests on over 100 crystals, our DFT code's and VASP's mean charges of an element differed by 0.01 e in the median, and by about 0.3 e at most, in perchlorates, where our DFT code's match a calculation with all the electrons."}, "notes": ["A Bader charge is not an oxidation state: in a salt it's usually smaller, and in an alloy it also counts how the atoms share the space.", "Our own script averages the atoms' charges, and gives any maximum of the density on a bond between two like atoms of a non-metal or metalloid to those atoms.", "Electrons between the atoms, as in an electride, count as an atom's unless the density has a maximum there.", "The values leave out spin–orbit coupling."], "structure": {"cell": {"a": 3.134, "b": 11.207, "c": 8.677}, "sites": [["Ti", "8f", 0, 0.3816, 0.028], ["Nb", "4c", 0, 0.0279, 0.25], ["Sn", "4c", 0, 0.749, 0.25], ["N", "4a", 0, 0, 0]], "relaxed_in": "r²SCAN", "starting_structure": "a calculated one, made by putting other elements into a structure from the Materials Project or the Crystallography Open Database and relaxing it with the learned potential PET-OMat"}, "values": {"mean_charges_e": {"Ti": 1.29, "Nb": 0.66, "Sn": -1.36, "N": -1.89}, "mean_basin_volumes_Å3": {"Ti": 10.9, "Nb": 16.8, "Sn": 26.6, "N": 11.0}}, "ground_state": {"method": "r²SCAN", "program": "our DFT code", "energy_above_hull_meV_per_atom": 53, "magnetic_order": "none"}, "run_times": {"this_property": ["Our DFT code, r²SCAN single point with Bader charges (10 atoms, 648 k-points): 31 s on 4 vCPUs (AMD EPYC)."]}}